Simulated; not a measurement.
{"property": "core-level binding energies and their shifts (XPS)", "surface": "bare InAs(110)", "species": "What this step leaves on the surface.", "step": "Dissociative adsorption, on bare InAs(110): NH₃ dissociates at a bond to H", "equation": "NH₃ → NH₂* + H*", "notation": "A star marks what is bound to the surface.", "molecules": ["NH₃, ammonia"], "structure_from": "r²SCAN+rVV10 in our DFT code relaxed it, after a search with a learned potential. In that functional the step's energy is +0.18 eV, where a negative one is downhill. That doesn't show that the step occurs, and the product may have lower forms.", "series": ["Core levels after a step on several surfaces: NH₃ dissociates at a bond to H, changing the surface", "Core levels after a step on bare InAs(110): HY dissociates at a bond to H, changing the molecule HY"], "slab": "The slab was cut from the bulk crystal, with 5 atomic layers and a bare, relaxed back. The lowest 2 are held. Here its cell has 30 In, 30 As, N and 3 H in all, on 1.57 nm², which makes 0.64 of the added species per nm².", "definition": "A binding energy is the energy that takes one electron out of that atom's core shell, with the other electrons relaxed and the nuclei held, as in the main line of an X-ray photoelectron spectrum (XPS). It counts from the clean face's vacuum level, with the substrate's own lines held where they are on the clean face, as spectra are aligned in practice. A measured spectrum counts from the sample's Fermi level, and so lies several eV lower, so it's the distances between the lines here, the substrate's included, that compare with one. A shift is this line less the other, so that a positive one is a higher binding energy. Its initial-state part is the change in the depth of the shell's Kohn–Sham level without a hole, and its final-state part is the rest, which is negative where the hole is better screened. Satellites, multiplets and vibrations are left out.", "method": "Plane-wave PAW DFT in VASP 6.6.1, in r²SCAN, HSE06 and PBEsol, all on that one structure, with a cutoff of 450 eV, real-space projectors, Gaussian smearing of 0.05 eV, a shifted 2×2 mesh, and the Coulomb kernel cut off across the vacuum. The PAW files are In_d, As_GW, N_GW and H. Each energy is the difference of two self-consistent total energies, with and without the hole (ΔSCF). The hole is spherical and has no spin, and the rest of the core is frozen. The runs have no spin. The electron leaves the slab. Our own classical correction turns the thin slab, with a hole in every cell, into a thick solid with one hole. It treats the hole as a charge in a layered dielectric (after Komsa and Pasquarello, Phys. Rev. Lett. 110, 095505, 2013), whose permittivity is the slab's own answer to a field in r²SCAN. With a hole the bands' fillings are held, with few or no empty bands, so VASP's warnings of too few bands and of their order are expected. The energy is minimised until a step gains under 3 meV, or for at most 16 steps (twice, if those still gain over 30), in PBEsol from the ground state's orbitals, and then in each other functional from the last one's. That aims at the state which grows out of the ground state, though where the hole pulls an empty level down, electrons can drift into it. HSE06 took one point of that mesh, plus r²SCAN's change from there to the whole mesh. Charges are Bader's, from critic2, and count the hole's own. They're only a rough guide to a shift, since a hole makes its atom's basin swell, and the border between two atoms of one element moves easily. So a species' gain of Bader electrons overstates what the hole draws from the slab, most of all where its atom is bonded to the surface. A bond here is a distance within about 0.4 Å of the sum of two covalent radii.", "scale": "The calculation gives only differences, so each functional is made to match one measured line of each element, which no shift depends on: N 1s at 405.52 eV in NH3 gas (as given by Jana and Herbert, 2023); In 3d5/2 at 443.9 eV from the Fermi level in indium (as given by the X-Ray Data Booklet), with HSE06 made to match r²SCAN on InMe3 gas instead; As 3d5/2 at 41.7 eV from the Fermi level in arsenic (as given by the X-Ray Data Booklet), with HSE06 made to match r²SCAN on AsH3 gas instead. ", "known_errors": "Our lab check was on bare and ended faces of Si, Ge, diamond and SiC, small organic molecules on Si and Ge, and bare III–V faces. r²SCAN missed 31 measured shifts between two lines of one element in one sample by 0.12 eV on average, or 25% of their mean size (HSE06 by 0.12 eV and PBEsol by 0.14 eV), and by 0.6 at most, and had the right sign in 24 of the 25 of 0.2 eV or more. It missed 6 distances between lines of unlike elements by 0.17 eV on average, or 0.06% (HSE06 by 0.16 eV and PBEsol by 0.24 eV), and by 0.3 at most. In a change of those from one species or surface to another it missed by 0.23 eV, or 25% of the changes' mean size. That met our own marks. It had no case like this one, with such a species on this sort of substrate, so these values' errors may be larger. The scale of In and As is set in a metallic crystal, and carries over to other materials less well. On such scales r²SCAN's binding energies of gases were off from measurements by -0.1 to +0.1 eV for Sn, -1.2 to -0.3 eV for Ti, -1.1 to -0.3 eV for Cr, +0.3 to +0.4 eV for Fe and +0.2 to +0.9 eV for Co (at most 0.3%), and no other element was tested. A distance between such a line and another element's has that error too, and shifts between like compounds should be surer. On the molecules by which we chose the PAW files, r²SCAN's shifts differed on average from those of all-electron PySCF, whose whole core relaxes, by 0.04 eV for N (1%; 8 molecules; 0.02 eV in the final-state part alone), 0.04 eV for In (2%; 3 molecules; 0.08 eV in the final-state part alone) and 0.07 eV for As (3%; 3 molecules; 0.03 eV in the final-state part alone). In tests on a few insulators and semiconductors, a line moved by 0.03 eV on average and 0.16 at most with the holes twice as far apart, at the same coverage (21 holes, in PBEsol); by 0.03 eV on average and 0.10 at most with a thicker slab (9 holes, in PBEsol); by 0.01 eV on average and 0.08 at most with a finer k-mesh (15 holes, in PBEsol); by 0.03 eV on average and 0.13 at most with a cutoff of 600 eV and exact projectors (9 holes, in r²SCAN). Between our thin slabs of one compound, the distance of the substrate's own lines from each other varies by up to about 0.4 eV (0.7 in SrTiO₃). No shift of a surface species from a free molecule was checked against measurements, and such a one also has the error of the face's vacuum level. The lines are for this coverage, and include the field of the species in the other cells. In three PBEsol tests outside metals, a quarter of the coverage moved a line by 0.14 to 0.37 eV, or 14 to 27% of the species' change to the vacuum level. A line also depends on its structure: bonds 0.02 Å shorter moved one molecule's Hf 4f by 0.22 eV.", "substrate": {"about": "Its own lines are of a hole on one atom near the clean slab's middle, which is only 5 Å under its outermost atoms, moved by their initial-state shifts to the mean of that element's atoms there.", "binding_energy_eV": {"In 3d5/2": {"r²SCAN": 449.02, "HSE06": 448.98, "PBEsol": 448.92}, "As 3d5/2": {"r²SCAN": 45.34, "HSE06": 45.39, "PBEsol": 45.45}}, "electronic_permittivity_in_the_slab's_middle_in_r²SCAN": 12.1, "change_of_the_vacuum_level_from_the_clean_face's_in_r²SCAN_eV": 0.11}, "lines": [{"line": "N 1s", "atom": "N1", "which_is": "N in NH2, bonded to 2 H, and to In of the surface", "atoms_like_it_with_itself": 1, "bond_lengths_ang": {"H": [1.02, 1.02], "surface In": [2.07]}, "height_over_the_clean_face's_outermost_heavy_atom_ang": 1.5, "binding_energy_eV": {"r²SCAN": 401.43, "HSE06": 401.4, "PBEsol": 401.53}, "shifts": [{"from": "free NH3's N bonded to 3 H", "eV": {"r²SCAN": -4.09, "HSE06": -4.12, "PBEsol": -3.99}, "initial-state_part_in_r²SCAN_eV": -0.45, "final-state_part_in_r²SCAN_eV": -3.64}], "in_r²SCAN": {"bader_charge_without_and_with_the_hole_e": [-1.31, -1.24], "species'_gain_of_bader_electrons_with_the_hole": 0.4, "correction_for_the_hole's_images_already_included_eV": 2.08}}, {"line": "In 3d5/2", "atom": "In2", "which_is": "surface In bonded to 3 As, and to N of the species", "atoms_like_it_with_itself": 1, "bond_lengths_ang": {"As": [2.62, 2.66, 2.77], "species N": [2.07]}, "height_over_the_clean_face's_outermost_heavy_atom_ang": -0.2, "binding_energy_eV": {"r²SCAN": 448.72, "HSE06": 448.69, "PBEsol": 448.67}, "shifts": [{"from": "the substrate's own line", "eV": {"r²SCAN": -0.3, "HSE06": -0.29, "PBEsol": -0.24}, "initial-state_part_in_r²SCAN_eV": -0.62, "final-state_part_in_r²SCAN_eV": 0.32}], "in_r²SCAN": {"bader_charge_without_and_with_the_hole_e": [1.04, 1.2], "correction_for_the_hole's_images_already_included_eV": 1.88}}, {"line": "As 3d5/2", "atom": "As3", "which_is": "surface As bonded to H and 3 In", "atoms_like_it_with_itself": 1, "bond_lengths_ang": {"H": [1.51], "In": [2.62, 2.65, 2.77]}, "height_over_the_clean_face's_outermost_heavy_atom_ang": -0.4, "binding_energy_eV": {"r²SCAN": 45.93, "HSE06": 45.96, "PBEsol": 45.96}, "shifts": [{"from": "the substrate's own line", "eV": {"r²SCAN": 0.59, "HSE06": 0.57, "PBEsol": 0.51}, "initial-state_part_in_r²SCAN_eV": 0.16, "final-state_part_in_r²SCAN_eV": 0.43}], "in_r²SCAN": {"bader_charge_without_and_with_the_hole_e": [-0.34, -0.39], "correction_for_the_hole's_images_already_included_eV": 1.87}}], "agreement_of_the_functionals": {"shifts_whose_sign_they_agree_on": 3, "shifts_whose_sign_they_disagree_on": 0, "their_mean_span": "0.09 eV, or 5% of the shifts' mean size"}, "clean_face's_top_atoms'_binding_energies_in_r²SCAN_eV": ["As bonded to 3 In, 0.0 Å deep: 45.21", "In bonded to 3 As, 0.7 Å deep: 449.32"], "structure": {"about": "In Å, with z along the outward normal. The atoms with lines are numbered, and the rest of the species and the slab's nearest atoms follow.", "cell_ang": [[12.903, 0.0, 0.0], [0.0, 12.165, 0.0], [0.0, 0.0, 22.0]], "atoms": ["N1 0.00 0.00 0.00", "In2 -0.38 1.11 -1.70", "As3 1.99 2.51 -1.96", "H -0.85 -0.25 0.49", "H 0.47 -0.88 -0.21", "H 2.20 3.47 -0.81", "In 4.39 1.50 -2.29", "As -2.27 2.92 -1.48", "In 2.05 4.22 -3.99", "As -0.10 -0.32 -3.92", "As 2.06 -3.20 -1.54"]}, "run_times": ["the ground state of a slab in VASP, in PBEsol and then r²SCAN, with its answer to a field (64 atoms): 905 s on 16 vCPUs (AMD EPYC).", "the ground state of a slab in VASP, in PBEsol and then r²SCAN and then HSE06 (64 atoms): 1,344 s on 16 vCPUs (AMD EPYC).", "a core hole of a slab in VASP, in PBEsol and then r²SCAN, 3 runs (64 atoms): 322 to 521 s each on 16 vCPUs (Intel Xeon).", "a core hole of a slab in VASP, in PBEsol and then r²SCAN and then HSE06, 3 runs (64 atoms): 1,087 to 1,295 s each on 16 vCPUs (Intel Xeon)."]}